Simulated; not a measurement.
{"formula": "MgAl2Te4", "space_group": "I-42m", "property": "Bader charges", "method": {"name": "r²SCAN+rVV10, with Bader's analysis of the density", "program": "our DFT code", "known_error": "In our tests on over 100 crystals, our DFT code's and VASP's mean charges of an element differed by 0.01 e in the median, and by about 0.3 e at most, in perchlorates, where our DFT code's match a calculation with all the electrons."}, "notes": ["A Bader charge is not an oxidation state: in a salt it's usually smaller, and in an alloy it also counts how the atoms share the space.", "Our own script averages the atoms' charges, and gives any maximum of the density on a bond between two like atoms of a non-metal or metalloid to those atoms.", "The values leave out spin–orbit coupling.", "The remaining notes are on the crystal's structure and ground state.", "The gap in r²SCAN+rVV10 is typically 20 to 30% too narrow, by our tests.", "With spin–orbit coupling a gap in r²SCAN+rVV10 is usually too narrow, so it needn't be nearer the real one than the gap without."], "caution": "The crystal's structure or ground state is in some doubt; see the notes after the results.", "values": {"mean_charges_e": {"Mg": 1.59, "Al": 1.98, "Te": -1.39}, "mean_basin_volumes_Å3": {"Mg": 7.5, "Al": 8.7, "Te": 49.7}}, "structure": {"cell": {"a": 5.959, "c": 12.593}, "sites": [["Mg", "2a", 0, 0, 0], ["Al", "4d", 0, 0.5, 0.25], ["Te", "8i", 0.2279, 0.2279, 0.3759]], "relaxed_in": "r²SCAN+rVV10", "starting_structure": "a calculated one from the Alexandria database"}, "ground_state": {"method": "r²SCAN+rVV10", "program": "our DFT code", "energy_above_hull_meV_per_atom": 17, "magnetic_order": "none"}, "notes_on_the_results": {"notes": ["The remaining notes are on the crystal's structure and ground state.", "The crystal lies 17 meV per atom above another structure of this formula, one built by analogy with a form of ZnAl₂Te₄, in space group I-4."]}, "run_times": {"this_property": ["Our DFT code, r²SCAN+rVV10 single point with Bader charges (7 atoms, 200 k-points): 20 s on 4 vCPUs (AMD EPYC)."]}}